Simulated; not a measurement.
{"formula": "Ni14PtSn", "space_group": "Amm2", "property": "Bader charges", "method": {"name": "r²SCAN, with Bader's analysis of the density", "program": "our DFT code", "known_error": "In our tests on over 100 crystals, our DFT code's and VASP's mean charges of an element differed by 0.01 e in the median, and by about 0.3 e at most, in perchlorates, where our DFT code's match a calculation with all the electrons."}, "notes": ["Sites are numbered by element in the order of the structure's list, and are given only where an element's atoms differ by 0.05 e or more.", "A Bader charge is not an oxidation state: in a salt it's usually smaller, and in an alloy it also counts how the atoms share the space.", "Our own script averages the atoms' charges, and gives any maximum of the density on a bond between two like atoms of a non-metal or metalloid to those atoms.", "Electrons between the atoms, as in an electride, count as an atom's unless the density has a maximum there.", "The values leave out spin–orbit coupling.", "The remaining notes are on the crystal's structure and ground state.", "r²SCAN can give a metal moments that are too large, or that the real one lacks, and can choose the wrong order."], "values": {"mean_charges_e": {"Ni": 0.01, "Pt": -0.85, "Sn": 0.73}, "charges_of_unlike_sites_e": {"Ni1": 0.01, "Ni2": -0.04, "Ni3": -0.02, "Ni4": 0.09, "Ni5": -0.01, "Ni6": -0.03, "Ni7": 0.02}, "mean_basin_volumes_Å3": {"Ni": 11.0, "Pt": 16.8, "Sn": 13.6}}, "structure": {"cell": {"a": 8.243, "b": 5.119, "c": 8.749}, "sites": [["Ni", "2a", 0, 0, 0], ["Ni", "2a", 0, 0, 0.5017], ["Ni", "4c", 0.239, 0, 0.1654], ["Ni", "4c", 0.2428, 0, 0.6655], ["Ni", "4d", 0, 0.2516, 0.2493], ["Ni", "4e", 0.5, 0.2507, 0.5863], ["Ni", "8f", 0.2359, 0.2496, 0.9201], ["Pt", "2b", 0.5, 0, 0.836], ["Sn", "2b", 0.5, 0, 0.3365]], "relaxed_in": "r²SCAN", "starting_structure": "a calculated one from the Alexandria database"}, "ground_state": {"method": "r²SCAN", "program": "our DFT code", "energy_above_hull_meV_per_atom": 94, "magnetic_order": "ferromagnetic"}, "run_times": {"this_property": ["Our DFT code, r²SCAN single point with Bader charges (16 atoms, 1,200 k-points, spin-polarised): 16 min on 16 vCPUs (Intel Xeon)."]}}